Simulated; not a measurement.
{"formula": "La3Pd4Ga2", "space_group": "C2/m", "property": "electric field gradients and quadrupole couplings", "method": {"name": "r²SCAN", "program": "our DFT code", "known_error": "In our tests on 74 crystals, 83 quadrupole couplings of various elements lay typically 10% from the measured ones, and within 25% four times in five, though small ones can be far off."}, "notes": ["The gradients are for atoms at rest. Vzz is the tensor's principal value of largest size. A coupling is the size of eQVzz/h, for the isotope's tabulated quadrupole moment Q (Stone, IAEA, INDC(NDS)-0833, 2021). A site's number counts its element's sites in the structure's order."], "caution": "Some of these results are doubtful; see the notes after them.", "values": {"sites": {"La1": {"Vzz_1e21_V_per_m2": -2.09, "asymmetry": 0.73, "isotope": "139La", "quadrupole_coupling_size_MHz": 10.4, "highest_NQR_line_MHz": 2.1}, "La2": {"Vzz_1e21_V_per_m2": 6.16, "asymmetry": 0.24, "isotope": "139La", "quadrupole_coupling_size_MHz": 30.7, "highest_NQR_line_MHz": 6.54}, "Pd1": {"Vzz_1e21_V_per_m2": 4.29, "asymmetry": 0.91, "isotope": "105Pd", "quadrupole_coupling_size_MHz": 68.4, "highest_NQR_line_MHz": 18.3}, "Pd2": {"Vzz_1e21_V_per_m2": 12.7, "asymmetry": 0.85, "isotope": "105Pd", "quadrupole_coupling_size_MHz": 203, "highest_NQR_line_MHz": 55.0}, "Ga": {"Vzz_1e21_V_per_m2": 6.28, "asymmetry": 0.43, "Vzz_axis": "towards a neighbouring Pd", "isotope": "69Ga", "quadrupole_coupling_size_MHz": 26.0, "highest_NQR_line_MHz": 13.4}}}, "structure": {"cell": {"a": 11.076, "b": 4.417, "c": 8.876, "beta": 112.83}, "sites": [["La", "2a", 0, 0, 0], ["La", "4i", 0.3611, 0, 0.3094], ["Pd", "4i", 0.0979, 0, 0.42], ["Pd", "4i", 0.2861, 0, 0.9282], ["Ga", "4i", 0.3424, 0, 0.673]], "relaxed_in": "r²SCAN", "starting_structure": "a calculated one from the Alexandria database"}, "ground_state": {"method": "r²SCAN", "program": "our DFT code", "energy_above_hull_meV_per_atom": 20, "magnetic_order": "none"}, "notes_on_the_results": {"notes": ["By Löwdin's projections, Ga's p orbital along the axis of Vzz holds 0.70 electrons, and the two across it 0.78 each on average. These counts move charge from anions to cations, so they compare only between sites with like neighbours, and to about 0.03 electron. In our tests an imbalance of under 0.2 electron followed the gradient poorly.", "The gradient at Pd1 and Pd2 is what is left of large parts that cancel. In our repeats of gradients over 0.3 × 10²¹ V/m² that passed our other checks, our DFT code's and VASP's sizes differed by over a quarter at 3 of 36 sites of Pd and 12 of 55 of Pt.", "At La1, La2, Pd1 and Pd2, a coarser mesh of k-points may change the gradient by up to a quarter, or by 0.04 × 10²¹ V/m² where it is small.", "Where the asymmetry is near 1, Vzz's sign and axis say little.", "The remaining notes are on the crystal's structure and ground state.", "Learned potentials relaxed some other structures of this formula and put them higher, and DFT didn't calculate them, so one may still be lower."]}, "run_times": {"this_property": ["Our DFT code, r²SCAN single point with electric field gradients, 2 runs (9 atoms): 21 s (960 k-points) and 50 s (2,304 k-points) on 16 vCPUs (AMD EPYC).", "Our DFT code, r²SCAN single point (9 atoms, 480 k-points): 15 s on 16 vCPUs (AMD EPYC).", "Together these used 23 vCPU-minutes."]}}